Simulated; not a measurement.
{"formula": "Sr2ScGaSe5", "space_group": "Cmc2_1", "property": "electric field gradients and quadrupole couplings", "method": {"name": "r²SCAN+rVV10", "program": "dft", "known_error": "In our tests on 74 crystals, 83 quadrupole couplings of various elements lay typically 10% from the measured ones, and within 25% four times in five, though small ones can be far off."}, "notes": ["The gradients are for atoms at rest. Vzz is the tensor's principal value of largest size. A coupling is the size of eQVzz/h, for the isotope's tabulated quadrupole moment Q (Stone, IAEA, INDC(NDS)-0833, 2021). A site's number counts its element's sites in the structure's order.", "The remaining notes are on the crystal's structure and ground state.", "The gap in r²SCAN+rVV10 is typically 20 to 30% too narrow, by our tests."], "caution": "Some of these results are doubtful; see the notes after them.", "values": {"sites": {"Sr1": {"Vzz_1e21_V_per_m2": -3.29, "asymmetry": 0.77, "isotope": "87Sr", "quadrupole_coupling_size_MHz": 24.3, "highest_NQR_line_MHz": 3.84}, "Sr2": {"Vzz_1e21_V_per_m2": -2.58, "asymmetry": 0.95, "isotope": "87Sr", "quadrupole_coupling_size_MHz": 19.0, "highest_NQR_line_MHz": 2.93}, "Sc": {"Vzz_1e21_V_per_m2": 0.82, "asymmetry": 0.51, "isotope": "45Sc", "quadrupole_coupling_size_MHz": 4.34, "highest_NQR_line_MHz": 0.905}, "Ga": {"Vzz_1e21_V_per_m2": -4.52, "asymmetry": 0.74, "Vzz_axis": "towards a neighbouring Se", "isotope": "69Ga", "quadrupole_coupling_size_MHz": 18.7, "highest_NQR_line_MHz": 10.2}, "Se1": {"Vzz_1e21_V_per_m2": 20.4, "asymmetry": 0.85}, "Se2": {"Vzz_1e21_V_per_m2": -4.53, "asymmetry": 0.73}, "Se3": {"Vzz_1e21_V_per_m2": 12.6, "asymmetry": 0.22}, "Se4": {"Vzz_1e21_V_per_m2": -3.65, "asymmetry": 0.79}, "Se5": {"Vzz_1e21_V_per_m2": 24.6, "asymmetry": 0.14}}}, "structure": {"cell": {"a": 4.007, "b": 18.112, "c": 12.685}, "sites": [["Sr", "4a", 0, 0.119, 0], ["Sr", "4a", 0, 0.1292, 0.3636], ["Sc", "4a", 0, 0.2091, 0.6585], ["Ga", "4a", 0, 0.4404, 0.2501], ["Se", "4a", 0, 0.0491, 0.6397], ["Se", "4a", 0, 0.2924, 0.0183], ["Se", "4a", 0, 0.3112, 0.3098], ["Se", "4a", 0, 0.3522, 0.679], ["Se", "4a", 0, 0.4982, 0.9126]], "relaxed_in": "r²SCAN+rVV10", "starting_structure": "a calculated one from the Alexandria database"}, "ground_state": {"method": "r²SCAN+rVV10", "program": "dft", "energy_above_hull_meV_per_atom": 8, "magnetic_order": "none"}, "notes_on_the_results": {"notes": ["By Löwdin's projections, Ga's p orbital along the axis of Vzz holds 0.61 electrons, and the two across it 0.58 each on average. These counts move charge from anions to cations, so they compare only between sites with like neighbours, and to about 0.03 electron. In our tests an imbalance of under 0.2 electron followed the gradient poorly.", "Where the asymmetry is near 1, Vzz's sign and axis say little."]}, "run_times": {"this_property": ["r²SCAN+rVV10 single point with electric field gradients (18 atoms, 80 k-points): 19 s on 16 vCPUs (AMD EPYC).", "r²SCAN+rVV10 single point (18 atoms, 80 k-points): 39 s on 16 vCPUs (AMD EPYC).", "Together these used 15 vCPU-minutes."]}}